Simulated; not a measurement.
{"formula": "CaCoC", "space_group": "P-1", "property": "electric field gradients and quadrupole couplings", "method": {"name": "r²SCAN", "program": "dft", "known_error": "In our tests on 74 crystals, none a known magnet or with a U, 83 quadrupole couplings lay typically 10% from the measured ones, but small ones can be far off, and in four salts with nearly degenerate d orbitals Fe's Mössbauer splittings were mostly 1.6 to 3 times too large."}, "notes": ["The gradients are for atoms at rest. Vzz is the tensor's principal value of largest size. A coupling is the size of eQVzz/h, for the isotope's tabulated quadrupole moment Q (Stone, IAEA, INDC(NDS)-0833, 2021).", "The gradients are those of the magnetic state, whose order, uneven filling of the orbitals or slight distortion can give a site a gradient or an asymmetry that the structure's symmetry forbids. Where it makes a site's atoms differ, the largest is given. An NQR line leaves out the hyperfine field of that order, which would split it.", "The remaining notes are on the crystal's structure and ground state.", "r²SCAN puts the magnetic metals Cr, Fe and Co too low in energy beside many of their compounds, so one that has been made can seem unstable, most of all where that element is among its competing phases."], "caution": "Some of these results are doubtful; see the notes after them.", "values": {"sites": {"Ca": {"Vzz_1e21_V_per_m2": -3.97, "asymmetry": 0.92, "isotope": "43Ca", "quadrupole_coupling_size_MHz": 3.92, "highest_NQR_line_MHz": 0.762}, "Co": {"Vzz_1e21_V_per_m2": -6.5, "asymmetry": 0.04, "Vzz_axis": "along a (towards a neighbouring C)", "isotope": "59Co", "quadrupole_coupling_size_MHz": 66.0, "highest_NQR_line_MHz": 14.1}, "C": {"Vzz_1e21_V_per_m2": -3.2, "asymmetry": 0.76}}}, "structure": {"cell": {"a": 3.583, "b": 4.986, "c": 5.617, "alpha": 70.5, "beta": 80.37, "gamma": 89.53}, "sites": [["Ca", "2i", 0.2189, 0.3218, 0.3133], ["Co", "2i", 0.2861, 0.103, 0.8605], ["C", "2i", 0.1968, 0.8552, 0.2053]], "relaxed_in": "r²SCAN", "starting_structure": "a calculated one from the Open Quantum Materials Database"}, "ground_state": {"method": "r²SCAN", "program": "dft", "energy_above_hull_meV_per_atom": 94, "magnetic_order": "ferromagnetic", "kind_of_order_is_decided_in_this_method": false}, "notes_on_the_results": {"notes": ["By Löwdin's projections, Co's d orbitals hold 7.80 electrons, and dxy + dx²−y² − (dxz + dyz)/2 − dz² is +0.33, with z along the axis of Vzz. These counts move charge from anions to cations, so they compare only between sites with like neighbours, and to about 0.03 electron. A positive imbalance makes Vzz more positive, but uneven p orbitals, which aren't counted, often outweigh it.", "At Ca and C, a coarser mesh of k-points may change the gradient by up to a quarter, or by 0.04 × 10²¹ V/m² where it is small.", "Where the asymmetry is near 1, Vzz's sign and axis say little.", "The remaining notes are on the crystal's structure and ground state.", "Another structure of this formula, one from OQMD in space group P2_1/c, lies 60 meV per atom below the crystal.", "The magnetic order is undecided, since the lowest states are too close to rank with confidence. DFT often gives a metal weak moments that the real one lacks, so this one's may not be real."]}, "run_times": {"this_property": ["r²SCAN single point with electric field gradients, 2 runs (6 atoms, spin-polarised): 2.3 min (2,178 k-points) and 7.3 min (4,704 k-points) on 16 vCPUs (Intel Xeon).", "r²SCAN single point (6 atoms, 960 k-points, spin-polarised): 2.0 min on 16 vCPUs (Intel Xeon).", "Together these used 3.1 vCPU-hours."]}}